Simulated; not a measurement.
{"formula": "Sr2Ag12In5", "space_group": "R-3m", "property": "plasma frequency and Fermi velocity", "method": {"name": "r²SCAN", "program": "The DFT code and BoltzTraP2 26.3.1", "known_error": "In our tests on 28 metals, its plasma frequencies missed the measured ones by 13% in the median and were mostly too high, most of all in the magnets Fe and FeSn, at 1.7 and 2.6 times the measured."}, "notes": ["BoltzTraP2 interpolated the bands from 3488 irreducible k-points. The sums over the Fermi surface are at 300 K, without spin–orbit coupling. The plasma frequency is Drude's, unscreened. All electrons are taken to have one mean free path λ, which isn't calculated. Correlations that make electrons heavier are left out."], "structure": {"cell": {"a": 9.892, "c": 14.38}, "sites": [["Sr", "6c", 0, 0, 0.3463], ["Ag", "18f", 0.3054, 0, 0], ["Ag", "18h", 0.1632, 0.8368, 0.4856], ["In", "6c", 0, 0, 0.0979], ["In", "9d", 0.5, 0, 0.5]], "relaxed_in": "r²SCAN", "starting_structure": "a calculated one from the Alexandria database"}, "values": {"plasma_frequency_eV": 4.06, "rms_fermi_velocity_1e5_m_per_s": 6.93, "resistivity_times_mean_free_path_1e-16_ohm_m2": 22.1, "lowest_plasma_frequency_eV": 4.0, "highest_plasma_frequency_eV": 4.18, "resistivity_times_mean_free_path_along_best_axis_1e-16_ohm_m2": 21.3, "resistivity_times_mean_free_path_along_worst_axis_1e-16_ohm_m2": 22.5}, "ground_state": {"method": "r²SCAN", "program": "dft", "energy_above_hull_meV_per_atom": 41, "magnetic_order": "none"}, "notes_on_the_results": {"notes": ["The plasma frequency is 4.00 eV in the ab plane and 4.18 along c, with a root mean square of 4.06. On their own k-mesh, these sums have 0.28 states per eV and atom at the Fermi level.", "The resistivity times λ is 22.5 × 10⁻¹⁶ Ω m² in the ab plane and 21.3 along c, with a harmonic mean of 22.1."]}, "run_times": {"this_property": ["r²SCAN single point with band energies, 16 runs (19 atoms, 112 k-points): from 26 s (bands at 31 k-points) to 4.0 min (bands at 698 k-points) on 16 vCPUs, summing to 33 min.", "BoltzTraP2, band interpolation and Boltzmann transport, 5 runs (19 atoms, 7 bands): from 4 s (31 irreducible k-points) to 12 s (1,248 irreducible k-points) on 4 vCPUs (AMD EPYC), summing to 33 s.", "BoltzTraP2, band interpolation and Boltzmann transport (19 atoms, 7 bands, 3,488 irreducible k-points): 49 s on 32 vCPUs (AMD EPYC).", "Together these used 9.4 vCPU-hours."]}}